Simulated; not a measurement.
{"formula": "Ta2Rh2GaSb", "space_group": "I-42d", "property": "Bader charges", "method": {"name": "r²SCAN, with Bader's analysis of the density", "program": "our DFT code", "known_error": "In our tests on over 100 crystals, our DFT code's and VASP's mean charges of an element differed by 0.01 e in the median, and by about 0.3 e at most, in perchlorates, where our DFT code's match a calculation with all the electrons."}, "notes": ["A Bader charge is not an oxidation state: in a salt it's usually smaller, and in an alloy it also counts how the atoms share the space.", "Our own script averages the atoms' charges, and gives any maximum of the density on a bond between two like atoms of a non-metal or metalloid to those atoms.", "The values leave out spin–orbit coupling.", "The remaining notes are on the crystal's structure and ground state.", "In an intermetallic compound, boride, carbide or silicide of a transition metal, the gap in r²SCAN can be too wide as well as too narrow."], "structure": {"cell": {"a": 6.063, "c": 12.086}, "sites": [["Ta", "8c", 0, 0, 0.244], ["Rh", "8d", 0.2476, 0.25, 0.125], ["Ga", "4a", 0, 0, 0], ["Sb", "4b", 0, 0, 0.5]], "relaxed_in": "r²SCAN", "starting_structure": "a calculated one from the Open Quantum Materials Database"}, "values": {"mean_charges_e": {"Ta": 1.43, "Rh": -1.44, "Ga": 0.1, "Sb": -0.1}, "mean_basin_volumes_Å3": {"Ta": 15.6, "Rh": 20.8, "Ga": 16.1, "Sb": 22.1}}, "ground_state": {"method": "r²SCAN", "program": "our DFT code", "energy_above_hull_meV_per_atom": 21, "magnetic_order": "none"}, "run_times": {"this_property": ["Our DFT code, r²SCAN single point with Bader charges (12 atoms, 200 k-points): 48 s on 4 vCPUs (AMD EPYC)."]}}